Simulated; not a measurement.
{"formula": "Mg2Pd2Sn", "space_group": "Immm", "property": "band gap", "method": {"name": "HSE06, without phonons or spin–orbit coupling", "program": "dft", "known_error": "In our tests HSE06 closed several narrow gaps, of up to 0.3 eV, and an optical one of 0.75 eV. A zero can also be false where the real crystal has a lower symmetry."}, "structure": {"cell": {"a": 4.381, "b": 5.612, "c": 7.603}, "sites": [["Mg", "4i", 0, 0, 0.3078], ["Pd", "4g", 0, 0.2629, 0], ["Sn", "2b", 0, 0.5, 0.5]], "relaxed_in": "r²SCAN", "starting_structure": "a guess, made by putting other elements into a known structure and scaling its cell"}, "values": {"band_gap_eV": 0.0, "band_gap_with_spin_orbit_eV": null}, "ground_state": {"method": "r²SCAN", "program": "dft", "energy_above_hull_meV_per_atom": 90, "band_gap_eV": 0.0, "band_gap_with_spin_orbit_eV": 0.0, "magnetic_order": "none"}, "notes_on_the_results": {"notes": ["HSE06 with spin–orbit coupling wasn't run, since so plain a metal would have no gap with it either.", "The remaining notes are on the crystal's structure and ground state.", "Another structure of this formula, one from Alexandria in space group P4/mbm, lies 26 meV per atom below the crystal."]}, "run_times": {"this_property": ["HSE06 single point with band energies (5 atoms, 180 k-points, bands at 11 k-points): 11 s on 16 vCPUs (AMD EPYC)."]}}